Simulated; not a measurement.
{"formula": "Ba8In2Ge", "space_group": "C2/m", "property": "electric field gradients and quadrupole couplings", "method": {"name": "r²SCAN", "program": "dft", "known_error": "In our tests on 74 crystals, none a known magnet or with a U, 83 quadrupole couplings lay typically 10% from the measured ones, but small ones can be far off, and in four salts with nearly degenerate d orbitals Fe's Mössbauer splittings were mostly 1.6 to 3 times too large."}, "notes": ["The gradients are for atoms at rest. Vzz is the tensor's principal value of largest size. A coupling is the size of eQVzz/h, for the isotope's tabulated quadrupole moment Q (Stone, IAEA, INDC(NDS)-0833, 2021). A site's number counts its element's sites in the structure's order.", "Spin–orbit coupling is left out, which can move the gradients at and beside In. In our tests it moved some heavy elements' by next to nothing, and Bi's in Bi₂Se₃ by over half.", "The gradients are those of the magnetic state, whose order, uneven filling of the orbitals or slight distortion can give a site a gradient or an asymmetry that the structure's symmetry forbids. Where it makes a site's atoms differ, the largest is given. An NQR line leaves out the hyperfine field of that order, which would split it."], "caution": "Some of these results are doubtful; see the notes after them.", "structure": {"cell": {"a": 21.249, "b": 5.99, "c": 8.266, "beta": 108.64}, "sites": [["Ba", "4i", 0.0964, 0, 0.4198], ["Ba", "4i", 0.1577, 0, 0.9492], ["Ba", "4i", 0.2904, 0, 0.7026], ["Ba", "4i", 0.4754, 0, 0.2032], ["In", "4i", 0.3188, 0, 0.3014], ["Ge", "2a", 0, 0, 0]], "relaxed_in": "r²SCAN", "starting_structure": "a calculated one from the Alexandria database"}, "values": {"sites": {"Ba1": {"Vzz_1e21_V_per_m2": -9.41, "asymmetry": 0.85, "isotope": "137Ba", "quadrupole_coupling_size_MHz": 53.7, "highest_NQR_line_MHz": 29.9}, "Ba2": {"Vzz_1e21_V_per_m2": -5.39, "asymmetry": 0.52, "isotope": "137Ba", "quadrupole_coupling_size_MHz": 30.7, "highest_NQR_line_MHz": 16.1}, "Ba3": {"Vzz_1e21_V_per_m2": 2.93, "asymmetry": 0.41, "isotope": "137Ba", "quadrupole_coupling_size_MHz": 16.7, "highest_NQR_line_MHz": 8.61}, "Ba4": {"Vzz_1e21_V_per_m2": 6.14, "asymmetry": 0.42, "isotope": "137Ba", "quadrupole_coupling_size_MHz": 35.1, "highest_NQR_line_MHz": 18.0}, "In": {"Vzz_1e21_V_per_m2": -8.87, "asymmetry": 0.56, "Vzz_axis": "along b", "isotope": "115In", "quadrupole_coupling_size_MHz": 166, "highest_NQR_line_MHz": 26.9}, "Ge": {"Vzz_1e21_V_per_m2": -4.67, "asymmetry": 0.33, "isotope": "73Ge", "quadrupole_coupling_size_MHz": 22.1, "highest_NQR_line_MHz": 3.66}}}, "ground_state": {"method": "r²SCAN", "program": "dft", "energy_above_hull_meV_per_atom": 30, "magnetic_order": "ferromagnetic", "kind_of_order_is_decided_in_this_method": false}, "notes_on_the_results": {"notes": ["By Löwdin's projections, In's p orbital along the axis of Vzz holds 0.89 electrons, and the two across it 0.81 each on average. These counts move charge from anions to cations, so they compare only between sites with like neighbours, and to about 0.03 electron. In our tests an imbalance of under 0.2 electron followed the gradient poorly.", "At Ba1, Ba2, Ba3, Ba4 and Ge, a coarser mesh of k-points may change the gradient by up to a quarter, or by 0.04 × 10²¹ V/m² where it is small.", "Where the asymmetry is near 1, Vzz's sign and axis say little.", "The remaining notes are on the crystal's structure and ground state.", "The magnetic order is undecided, since a rougher run with opposed spins, which are slight within the atomic spheres, ended near or below parallel spins and wasn't followed up. DFT often gives a metal weak moments that the real one lacks, so this one's may not be real."]}, "run_times": {"this_property": ["r²SCAN single point with electric field gradients, 2 runs (11 atoms, spin-polarised): 73 s (200 k-points) and 2.5 min (432 k-points) on 16 vCPUs (AMD EPYC).", "r²SCAN single point (11 atoms, 240 k-points, spin-polarised): 2.6 min on 16 vCPUs (Intel Xeon).", "Together these used 1.7 vCPU-hours."]}}